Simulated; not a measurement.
{"formula": "Tl4O3", "space_group": "P2_1/m", "property": "electronic permittivity and Born charges", "method": {"name": "HSE06 perturbation theory, with the ions held, on the structure from r²SCAN+rVV10", "program": "dft", "known_error": "In our tests of HSE06 on 19 crystals without moments, the electronic permittivity was typically 2% from the measured one, and at worst 35% too low."}, "notes": ["The indices and the reflectance, at normal incidence, hold well below the gap and above the vibrations, and the polarisability is by Clausius and Mossotti's relation. A single permittivity is a mean over directions, and the single index and the reflectance follow from the mean electronic permittivity. The principal indices are listed lowest first, and the birefringence is their spread.", "Tensors have x along a and y in the plane of a and b, and a Born tensor is that of the atom at its site's listed position, with a row for each direction of the field. An element's sites are numbered in the structure's order.", "The structure's stability wasn't tested in HSE06.", "The values leave out spin–orbit coupling."], "caution": "Some of these results are doubtful; see the notes after them.", "values": {"electronic_permittivity": 7.97, "refractive_index": 2.82, "principal_refractive_indices": [2.781, 2.808, 2.879], "birefringence": 0.097, "reflectance_below_the_gap": 0.227, "electronic_polarisability_Å3_per_formula_unit": 22.5, "electronic_permittivity_tensor": [[7.74, 0, 0.01], [0, 8.29, 0], [0.01, 0, 7.89]], "born_charges_e": [{"site": "Tl1", "mean": 3.84, "tensor": [[3.66, 0, -0.21], [0, 4.14, 0], [0, 0, 3.72]]}, {"site": "Tl2", "mean": 1.92, "tensor": [[1.92, 0, 0.3], [0, 1.92, 0], [0.44, 0, 1.93]]}, {"site": "Tl3", "mean": 1.95, "tensor": [[2.28, 0, 0.19], [0, 1.49, 0], [0.21, 0, 2.08]]}, {"site": "Tl4", "mean": 1.9, "tensor": [[2.06, 0, -0.31], [0, 1.85, 0], [-0.24, 0, 1.8]]}, {"site": "O1", "mean": -3.12, "tensor": [[-3.17, 0, 0.15], [0, -2.94, 0], [-0.16, 0, -3.26]]}, {"site": "O2", "mean": -3.21, "tensor": [[-2.93, 0, 0], [0, -2.65, 0], [-0.03, 0, -4.06]]}, {"site": "O3", "mean": -3.28, "tensor": [[-3.82, 0, -0.11], [0, -3.81, 0], [-0.23, 0, -2.22]]}]}, "structure": {"cell": {"a": 7.572, "b": 3.473, "c": 10.874, "beta": 109.25}, "sites": [["Tl", "2e", 0.075, 0.25, 0.3912], ["Tl", "2e", 0.2763, 0.25, 0.8671], ["Tl", "2e", 0.5663, 0.25, 0.3668], ["Tl", "2e", 0.8044, 0.25, 0.8552], ["O", "2e", 0.1354, 0.25, 0.6111], ["O", "2e", 0.7213, 0.25, 0.5984], ["O", "2e", 0.9767, 0.25, 0.174]], "relaxed_in": "r²SCAN+rVV10", "starting_structure": "a calculated one from the Materials Project"}, "ground_state": {"method": "r²SCAN+rVV10", "program": "dft", "energy_above_hull_meV_per_atom": 0, "magnetic_order": "none"}, "notes_on_the_results": {"notes": ["Those differ slightly, which adds to the error of any difference between the runs, and can by itself fail a check.", "The field's first k-mesh was too coarse, so HSE06's response is from a finer one.", "Where the gap without exact exchange is narrow or closed, as it is here, HSE06's electronic permittivity can be far off.", "The remaining notes are on the crystal's structure and ground state.", "At its size, the gap in r²SCAN+rVV10 is typically 20 to 40% too narrow, by our tests, and can be under half the real one."]}, "run_times": {"this_property": ["HSE06 single point (14 atoms, 36 k-points): 20 s on 16 vCPUs (Intel Xeon).", "HSE06 DFPT permittivity and Born charges with their ground state (14 atoms, 36 k-points): 16 min on 32 vCPUs (Intel Xeon).", "r²SCAN DFPT permittivity and Born charges with their ground state (14 atoms, 36 k-points): 52 s on 16 vCPUs (AMD EPYC).", "r²SCAN DFPT permittivity and Born charges with their ground state (14 atoms, 96 k-points, further k-points of its own for the field's response): 2.0 min on 16 vCPUs (AMD EPYC).", "HSE06 DFPT permittivity and Born charges with their ground state (14 atoms, 150 k-points, further k-points of its own for the field's response): 3.7 min on 32 vCPUs (AMD EPYC).", "Together these used 11 vCPU-hours."]}}